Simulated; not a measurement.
{"formula": "InSbS3", "space_group": "Pnma", "property": "band gap under pressure", "method": {"name": "r²SCAN+rVV10, from cells of slightly less and more volume with the shape and atoms relaxed, at 0 K", "program": "dft", "known_error": "In our tests of r²SCAN on nine mostly stiff crystals without moments, the gap's dE/d ln V was on average 1.0 eV from the measured one and its dE/dP 7 meV per GPa, though a soft crystal's error per GPa can be many times that."}, "notes": ["Its molecules, chains or layers are only weakly bound to one another, so the modulus, and any slope per GPa, is rough.", "The slopes leave out spin–orbit coupling, which can change them.", "The remaining notes are on the crystal's structure and ground state.", "The gap in r²SCAN+rVV10 is typically 20 to 30% too narrow, by our tests."], "caution": "The crystal's structure or ground state is in some doubt; see the notes after the results.", "values": {"gap_slope_with_pressure_meV_per_GPa": -71.2, "gap_slope_with_log_volume_eV": 2.39, "least_direct_gap_slope_with_log_volume_eV": 2.82, "hydrostatic_bulk_modulus_GPa": 33.6}, "structure": {"cell": {"a": 9.325, "b": 3.824, "c": 13.277}, "sites": [["In", "4c", 0.1526, 0.25, 0.0438], ["Sb", "4c", 0.0268, 0.25, 0.6505], ["S", "4c", 0.001, 0.25, 0.8833], ["S", "4c", 0.1587, 0.25, 0.484], ["S", "4c", 0.3095, 0.25, 0.2082]], "relaxed_in": "r²SCAN+rVV10", "starting_structure": "a calculated one from the Materials Project"}, "ground_state": {"method": "r²SCAN+rVV10", "program": "dft", "energy_above_hull_meV_per_atom": 0, "band_gap_eV": 1.66, "band_gap_with_spin_orbit_eV": 1.63, "magnetic_order": "none"}, "notes_on_the_results": {"notes": ["With 2% less and more volume (steps of 0.02 in ln V), and the shape and atoms relaxed, the pressure changes by +0.74 and −0.60 GPa, which is a bulk modulus of 33.6 GPa. Each 1% of volume changes a by 0.30%, b by 0.14% and c by 0.57%.", "The r²SCAN+rVV10 gap changes by −51 meV when squeezed and by +45 meV when stretched, so dE/d ln V is 2.39 eV and dE/dP is −71.2 meV per GPa.", "The least direct gap changes by −60 meV when squeezed and by +52 meV when stretched, so its dE/d ln V is 2.82 eV and its dE/dP is −83.8 meV per GPa.", "The remaining notes are on the crystal's structure and ground state.", "Learned potentials relaxed some other structures of this formula and put them higher, and DFT didn't calculate them, so one may still be lower."]}, "run_times": {"this_property": ["r²SCAN+rVV10 relaxation in a fixed cell, 8 runs (20 atoms, 84 k-points): from 32 s (1 step) to 2.4 min (8 steps) on 16 vCPUs (AMD EPYC), summing to 7.8 min.", "r²SCAN+rVV10 single point with band energies, 3 runs (20 atoms, 20 k-points): from 14 s (bands at 30 k-points) to 20 s (bands at 28 k-points) on 16 vCPUs, summing to 51 s.", "Together these used 2.3 vCPU-hours."]}}